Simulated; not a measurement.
{"formula": "KIn2I3", "space_group": "I4/mmm", "property": "effective masses", "method": {"name": "r²SCAN+rVV10 without spin–orbit coupling or phonons, as the bare bands' conductivity masses, averaged over each edge's carriers at 300 K", "program": "The DFT code and BoltzTraP2 26.3.1", "known_error": "In our tests against HSE06 with spin–orbit coupling, r²SCAN's mean masses were 8% off for the electrons of 12 semiconductors and 13% off for the holes of nine, which were mostly too light."}, "notes": ["A carrier's mass is the harmonic mean over directions.", "The distance to the next band is the least at one k-point, among the states within 0.1 eV of the edge.", "Spin–orbit coupling on its heavy atoms can change the masses markedly.", "Coordinates of k are in the reciprocal axes of the conventional cell.", "The remaining notes are on the crystal's structure and ground state.", "The gap of a halide in r²SCAN+rVV10 is typically 25 to 35% too narrow, by our tests."], "values": {"electron_mass_mₑ": 0.36, "electron_masses_by_direction_mₑ": {"in the ab plane": 0.27, "along c": 1.3}, "electron_density_of_states_mass_mₑ": 1.0, "effective_density_of_conduction_states_at_300_K_per_cm3": 2.6e+19, "conduction_bottom_at": "zone-boundary point k = (0.5, 0, 0.5)", "distance_to_the_next_conduction_band_eV": 0.1, "hole_mass_mₑ": 0.39, "hole_masses_by_direction_mₑ": {"in the ab plane": 0.26, "along c": 4.4}, "hole_density_of_states_mass_mₑ": 1.3, "effective_density_of_valence_states_at_300_K_per_cm3": 3.7e+19, "valence_top_at": "near k = (0.53, 0, 0.03)", "distance_to_the_next_valence_band_eV": 0.21}, "structure": {"cell": {"a": 4.893, "c": 20.828}, "sites": [["K", "2a", 0, 0, 0], ["In", "4e", 0, 0, 0.3335], ["I", "2b", 0, 0, 0.5], ["I", "4e", 0, 0, 0.167]], "relaxed_in": "r²SCAN+rVV10", "starting_structure": "a calculated one from the Alexandria database"}, "ground_state": {"method": "r²SCAN+rVV10", "program": "dft", "energy_above_hull_meV_per_atom": 44, "magnetic_order": "none"}, "run_times": {"this_property": ["r²SCAN+rVV10 single point with band energies, 3 runs (6 atoms, 75 k-points): from 4 s (bands at 30 k-points) to 26 s (bands at 98 k-points) on 4 vCPUs, summing to 41 s.", "r²SCAN+rVV10 single point with band energies, 4 runs (6 atoms, 75 k-points): from 7 s (bands at 253 k-points) to 16 s (bands at 320 k-points) on 16 vCPUs (Intel Xeon), summing to 44 s.", "BoltzTraP2, band interpolation and Boltzmann transport (6 atoms, 4 bands, 537 irreducible k-points): 18 s on 4 vCPUs (AMD EPYC).", "Together these used 16 vCPU-minutes."]}}